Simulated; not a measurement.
{"formula": "CuFe2InSe4", "space_group": "I-42m", "property": "lattice thermal conductivity", "of": {"temperature_K": 300}, "method": {"name": "the phonons' Boltzmann equation with three-phonon, four-phonon and isotope scattering but none by spins, and wave-like tunnelling between branches, on forces from r²SCAN", "program": "The DFT code, phono3py 4.13 and FourPhonon 1.3, with our own scripts for the force constants", "known_error": "In our test of r²SCAN near 300 K on 44 crystals that are bonded in three dimensions, it lay typically 13% above single crystals' measured values and 50% above polycrystals', and one in ten was off by a factor of 2. None of those was a metal or a magnet, or held hydrogen."}, "notes": ["The crystal is taken as perfectly ordered, and any mixing of its elements on one kind of site, as in a solid solution, would usually lower the conductivity, and greatly if their masses differ widely.", "The conductivity is a mean over directions, for the perfect lattice as it is at 0 K, whether or not that survives to this temperature.", "The force constants were fitted to the forces in 140 randomly displaced supercells, without the long-range forces of Born charges, for which the crystal's gap in r²SCAN is too narrow.", "The forces are those of the antiferromagnetic state that was calculated, at 0 K. Heat that the spins carry is left out, and so is their scattering of phonons. That scattering would lower the lattice's part, above all where the spins are disordered. In our test at 300 K, MnF₂, MnO and MnTe, and NiO and Fe₂O₃ with a U, came out at 0.7 to 1.4 times their measured conductivities, but Cr₂O₃ at 3.4 times.", "The strongest bonds set the cubic forces' share, which says little of a loosely held atom.", "The carriers' medians are weighted by the heat that each mode carries, and that of the free path needn't be the product of the other two. These medians follow whichever modes still carry the heat, so more scattering can raise them.", "Branches are counted from the lowest at each wavevector.", "The phonons' mesh has 1,210 wavevectors, and a listed mode's share of the heat is that of all its equivalent wavevectors together. The modes nearest Γ also stand for the longer waves that the mesh misses, so their shares, and those of the lowest frequencies, depend on the mesh. The four-phonon rates are sampled at random, so the lifetime and share of a mode that is scattered mostly that way can be far off.", "Tunnelling between branches is in the conductivity, and is left out of the shares of the heat and of the medians.", "The grains' walls are taken to scatter every phonon. The values by axis within one grain have the bulk crystal's tunnelling.", "The heat capacity and the diffusivity too are the vibrations' alone.", "Wavevectors q are in the reciprocal axes of the conventional cell.", "The remaining notes are on the crystal's structure and ground state.", "r²SCAN's large moments can open a gap in a chalcogenide or pnictide of Fe, Co or Ni that is really a metal, as FeSe is, though a real gap may also be over twice as wide.", "r²SCAN can choose the wrong magnetic order, or give one to a crystal that really has none."], "structure": {"cell": {"a": 5.681, "c": 11.637}, "sites": [["Cu", "2a", 0, 0, 0], ["Fe", "4d", 0, 0.5, 0.25], ["In", "2b", 0, 0, 0.5], ["Se", "8i", 0.2344, 0.2344, 0.1293]], "relaxed_in": "r²SCAN", "starting_structure": "a calculated one from the Materials Project"}, "values": {"conductivity_W_per_m_K": 7.7, "conductivity_by_axis_W_per_m_K": {"a": 7.9, "b": 7.9, "c": 7.3}, "isotopically_pure_conductivity_W_per_m_K": 7.8, "conductivity_in_100_nm_grains_W_per_m_K": 3.7, "conductivity_by_axis_within_one_100_nm_grain_W_per_m_K": {"a": 3.8, "b": 3.8, "c": 3.5}, "frequency_below_which_heat_is_carried_in_100_nm_grains_cm-1": {"50%": 46, "90%": 97}, "percent_of_heat_by_the_lowest_three_branches_in_100_nm_grains": 67, "lattice_thermal_diffusivity_mm2_per_s": 4.6, "isochoric_heat_capacity_MJ_per_m3_K": 1.68, "heat_carriers": {"median_free_path_nm": 120, "median_speed_km_per_s": 2.1, "median_lifetime_ps": 51, "percent_of_heat_capacity_that_carries_half_the_heat": 0.91}, "frequency_below_which_heat_is_carried_cm-1": {"50%": 33, "90%": 78}, "percent_of_heat_by_frequency_cm-1": {"0 to 20": 25, "20 to 30": 16, "30 to 40": 20, "40 to 50": 18, "50 to 60": 6, "60 to 70": 4, "70 to 80": 3, "80 to 90": 3, "90 to 100": 2, "over 100": 5}, "percent_of_heat_by_branch": {"1": 33, "2": 29, "3": 21, "4": 1, "5": 1, "6": 2, "7 to 24": 13}, "modes_that_carry_the_most_heat": [{"branch": 3, "at": "q = (1/11, 0, 0)", "equivalent_wavevectors": 4, "frequency_cm-1": 20, "speed_km_per_s": 3.7, "lifetime_ps": 180, "percent_of_heat": 4.1}, {"branch": 1, "at": "q = (1/11, 0, 0)", "equivalent_wavevectors": 4, "frequency_cm-1": 12, "speed_km_per_s": 2.2, "lifetime_ps": 440, "percent_of_heat": 3.8}, {"branch": 3, "at": "q = (1/11, 0, 1/5)", "equivalent_wavevectors": 8, "frequency_cm-1": 33, "speed_km_per_s": 4.0, "lifetime_ps": 74, "percent_of_heat": 3.7}, {"branch": 2, "at": "q = (1/11, 0, 1/5)", "equivalent_wavevectors": 8, "frequency_cm-1": 18, "speed_km_per_s": 2.3, "lifetime_ps": 190, "percent_of_heat": 3.0}, {"branch": 2, "at": "q = (1/11, 0, 0)", "equivalent_wavevectors": 4, "frequency_cm-1": 13, "speed_km_per_s": 2.4, "lifetime_ps": 300, "percent_of_heat": 2.9}, {"branch": 3, "at": "q = (1/11, 1/11, 0)", "equivalent_wavevectors": 4, "frequency_cm-1": 31, "speed_km_per_s": 4.0, "lifetime_ps": 87, "percent_of_heat": 2.1}, {"branch": 2, "at": "q = (1/11, 1/11, 1/5)", "equivalent_wavevectors": 8, "frequency_cm-1": 17, "speed_km_per_s": 1.8, "lifetime_ps": 230, "percent_of_heat": 2.0}, {"branch": 3, "at": "q = (1/11, 1/11, 1/5)", "equivalent_wavevectors": 8, "frequency_cm-1": 41, "speed_km_per_s": 4.1, "lifetime_ps": 42, "percent_of_heat": 1.9}], "heat_capacity_weighted_anharmonic_linewidth_percent_of_frequency": 1.7, "cubic_forces_at_classical_thermal_displacements_percent_of_harmonic": 23, "four_phonon_percent_of_heat_carrying_phonons_scattering": 18, "tunnelling_percent_of_conductivity": 2}, "ground_state": {"method": "r²SCAN", "program": "dft", "energy_above_hull_meV_per_atom": 55, "magnetic_order": "antiferromagnetic"}, "notes_on_the_results": {"notes": ["The conductivity would be 23% higher without four-phonon scattering, and unchanged in the relaxation-time approximation.", "Our own correction for the longest sound waves, which phono3py's mesh samples poorly, gives 12% of the conductivity.", "Tunnelling isn't calculated again for the mean values without four-phonon scattering, with one isotope of each element and in grains, but is held at 0.12 W/(m K).", "By the fitted force constants, the lowest optical mode at Γ is 60 cm⁻¹, moving the atoms mostly perpendicular to c, with 42% of its kinetic energy on Se, 26% on Fe, 22% on In and 10% on Cu; and the lowest mode of the waves that double the cell, at q = (1/2, 1/2, 0), is 43 cm⁻¹, moving the atoms mostly perpendicular to c, with 42% of its kinetic energy on Se, 35% on In and 23% on Cu.", "A separate calculation of its harmonic spectrum, by frozen waves, found no imaginary mode at its own wavevectors."]}, "run_times": {"this_property": ["Drawing of randomly displaced supercells: 2 s on 4 vCPUs (AMD EPYC).", "r²SCAN single point, 144 runs (spin-polarised): from 60 s (24 atoms, 32 k-points) to 7.1 min (40 atoms, 32 k-points) on 16 vCPUs (AMD EPYC), summing to 5.2 h.", "phono3py and FourPhonon, phonon Boltzmann transport with three-phonon scattering and randomly sampled four-phonon processes, after a fit of force constants to given forces (8 atoms, 1,210 three-phonon q-points): 2.3 min on 16 vCPUs (AMD EPYC).", "Together these used 83 vCPU-hours."]}}